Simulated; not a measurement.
{"formula": "VNi5Ga4", "space_group": "P4/mmm", "property": "plasma frequency and Fermi velocity", "method": {"name": "r²SCAN", "program": "The DFT code and BoltzTraP2 26.3.1", "known_error": "In our tests on 28 metals, its plasma frequencies missed the measured ones by 13% in the median and were mostly too high, most of all in the magnets Fe and FeSn, at 1.7 and 2.6 times the measured."}, "notes": ["BoltzTraP2 interpolated the bands from 1056 irreducible k-points. The sums over the Fermi surface are at 300 K, without spin–orbit coupling. The plasma frequency is Drude's, unscreened. All electrons are taken to have one mean free path λ, which isn't calculated. Correlations that make electrons heavier are left out.", "These are the figures of the magnetic order that is given, and can change much with that order.", "The remaining notes are on the crystal's structure and ground state.", "r²SCAN can give a metal moments that are too large, or that the real one lacks, and can choose the wrong order."], "values": {"plasma_frequency_eV": 4.95, "rms_fermi_velocity_1e5_m_per_s": 4.71, "resistivity_times_mean_free_path_1e-16_ohm_m2": 10.1, "lowest_plasma_frequency_eV": 4.4, "highest_plasma_frequency_eV": 5.21, "resistivity_times_mean_free_path_along_best_axis_1e-16_ohm_m2": 8.91, "resistivity_times_mean_free_path_along_worst_axis_1e-16_ohm_m2": 13.9, "spin_polarisation_of_current_percent": 3}, "structure": {"cell": {"a": 2.806, "c": 15.2}, "sites": [["V", "1a", 0, 0, 0], ["Ni", "1d", 0.5, 0.5, 0.5], ["Ni", "2h", 0.5, 0.5, 0.1052], ["Ni", "2h", 0.5, 0.5, 0.3023], ["Ga", "2g", 0, 0, 0.2021], ["Ga", "2g", 0, 0, 0.4011]], "relaxed_in": "r²SCAN", "starting_structure": "a calculated one from the Alexandria database"}, "ground_state": {"method": "r²SCAN", "program": "dft", "energy_above_hull_meV_per_atom": 53, "magnetic_order": "ferromagnetic"}, "notes_on_the_results": {"notes": ["The plasma frequency is 5.21 eV in the ab plane and 4.40 along c, with a root mean square of 4.95.", "The resistivity times λ is 8.91 × 10⁻¹⁶ Ω m² in the ab plane and 13.9 along c, with a harmonic mean of 10.1.", "The mean plasma frequency is 3.55 eV for the majority spin and 3.45 eV for the minority spin, which add in squares. In these sums the two spins have 0.23 and 0.28 states per eV and atom, with root-mean-square velocities of 5.01 and 4.45 × 10⁵ m/s. With one relaxation time, the current's spin polarisation is 3%, in favour of the majority spin."]}, "run_times": {"this_property": ["r²SCAN single point with band energies, 8 runs (10 atoms, 784 k-points, spin-polarised): from 14 s (bands at 77 k-points) to 33 s (bands at 528 k-points) on 16 vCPUs (AMD EPYC), summing to 3.5 min.", "BoltzTraP2, band interpolation and Boltzmann transport, 4 runs (10 atoms, 16 bands): from 9 s (77 irreducible k-points) to 19 s (180 irreducible k-points) on 4 vCPUs (Intel Xeon), summing to 57 s.", "Together these used 60 vCPU-minutes."]}}